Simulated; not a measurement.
{"formula": "WO3", "space_group": "Im-3", "property": "phonon spectrum", "method": {"name": "harmonic phonons by finite displacements in r²SCAN", "program": "Our DFT code for the forces and phonopy 4.13 for the interpolation, with our own scripts for the force constants and sums", "known_error": "In our tests of r²SCAN, 11 of 136 crystals with a measured structure had an imaginary mode, and in 7 crystals whose lowest mode was at 20i to 73i cm⁻¹, VASP's lay within 9 cm⁻¹ of it."}, "notes": ["The force constants are from frozen waves at 3 distinct wavevectors, on a superlattice that is at least 12 Å across.", "The LO–TO splitting is from Born charges and ε∞ found by perturbation theory in our DFT code with r²SCAN.", "The zone's boundary is listed only where a wave doubles the cell.", "The dispersion's lines are in the reciprocal axes of the conventional cell, and run from Γ up to the wave that doubles the primitive cell. A point with * is interpolated, which is least sure for the lowest branches, and can make a real mode imaginary. At ζ = 0 the longitudinal modes have their shift for that direction.", "A negative frequency is an imaginary one.", "The values leave out spin–orbit coupling.", "The remaining notes are on the crystal's structure and ground state.", "The gap in r²SCAN is typically 20 to 30% too narrow, by our tests.", "With spin–orbit coupling a gap in r²SCAN is usually too narrow, so it needn't be nearer the real one than the gap without."], "caution": "Some of these results are doubtful; see the notes after them.", "values": {"has_imaginary_modes": true, "most_imaginary_frequency_cm-1": -284, "most_imaginary_at": "Γ", "highest_frequency_cm-1": 1064, "optical_frequencies_at_gamma_cm-1": [-284, -284, -284, -131, -131, -131, 103, 103, 196, 196, 196, 203, 240, 240, 240, 280, 280, 280, 330, 330, 330, 360, 360, 360, 387, 387, 387, 393, 393, 393, 453, 462, 464, 464, 472, 472, 568, 568, 568, 606, 606, 606, 1025, 1025, 1025], "frequencies_at_zone_boundary_cm-1": {"H": [-203, -203, -203, -195, -195, -195, 91, 91, 91, 93, 93, 93, 135, 135, 135, 196, 213, 213, 287, 287, 322, 322, 322, 336, 347, 347, 347, 351, 351, 351, 422, 441, 441, 456, 456, 456, 527, 527, 527, 528, 528, 535, 535, 535, 979, 979, 979, 1064], "N": [-168, -168, 121, 122, 125, 126, 136, 144, 148, 151, 166, 184, 191, 196, 205, 210, 222, 233, 240, 262, 263, 273, 308, 311, 327, 328, 363, 375, 394, 396, 415, 421, 431, 438, 446, 449, 529, 533, 547, 555, 582, 582, 602, 606, 979, 980, 1024, 1024]}, "dispersion_cm-1": {"(ζ, 0, 0)": {"ζ = 0": [-284, -284, -131, -131, -131, 0, 0, 0, 103, 103, 196, 196, 196, 203, 229, 240, 240, 279, 280, 280, 330, 330, 330, 360, 360, 360, 364, 387, 387, 392, 393, 393, 426, 453, 462, 464, 464, 472, 472, 568, 568, 606, 606, 606, 914, 1025, 1025, 1025], "ζ = 1/2*": [-219, -218, -156, -152, 79, 81, 110, 143, 143, 160, 165, 176, 198, 203, 206, 213, 232, 241, 259, 265, 266, 291, 292, 299, 349, 350, 355, 358, 372, 391, 430, 433, 435, 440, 448, 457, 500, 503, 537, 553, 555, 568, 596, 600, 972, 998, 998, 1048], "ζ = 1": [-203, -203, -203, -195, -195, -195, 91, 91, 91, 93, 93, 93, 135, 135, 135, 196, 213, 213, 287, 287, 322, 322, 322, 336, 347, 347, 347, 351, 351, 351, 422, 441, 441, 456, 456, 456, 527, 527, 527, 528, 528, 535, 535, 535, 979, 979, 979, 1064]}, "(ζ, ζ, 0)": {"ζ = 0": [-284, -284, -131, -131, -131, 0, 0, 0, 103, 103, 196, 196, 196, 203, 229, 240, 240, 279, 280, 280, 330, 330, 330, 360, 360, 360, 364, 387, 387, 392, 393, 393, 426, 453, 462, 464, 464, 472, 472, 568, 568, 606, 606, 606, 914, 1025, 1025, 1025], "ζ = 1/4*": [-241, -181, -141, -74, -73, 59, 63, 64, 141, 149, 190, 194, 206, 210, 211, 231, 240, 256, 265, 280, 288, 306, 311, 315, 342, 343, 371, 380, 391, 396, 402, 410, 427, 445, 455, 457, 492, 507, 511, 560, 578, 598, 601, 613, 936, 1013, 1024, 1025], "ζ = 1/2": [-168, -168, 121, 122, 125, 126, 136, 144, 148, 151, 166, 184, 191, 196, 205, 210, 222, 233, 240, 262, 263, 273, 308, 311, 327, 328, 363, 375, 394, 396, 415, 421, 431, 438, 446, 449, 529, 533, 547, 555, 582, 582, 602, 606, 979, 980, 1024, 1024]}, "(ζ, ζ, ζ)": {"ζ = 0": [-284, -284, -131, -131, -131, 0, 0, 0, 103, 103, 196, 196, 196, 203, 229, 240, 240, 279, 280, 280, 330, 330, 330, 360, 360, 360, 364, 387, 387, 392, 393, 393, 426, 453, 462, 464, 464, 472, 472, 568, 568, 606, 606, 606, 914, 1025, 1025, 1025], "ζ = 1/2*": [125, 125, 125, 136, 136, 141, 141, 141, 155, 157, 157, 157, 206, 206, 207, 207, 207, 219, 219, 219, 291, 291, 291, 302, 373, 373, 373, 387, 387, 393, 393, 393, 425, 439, 439, 439, 574, 574, 574, 585, 585, 585, 585, 585, 1001, 1005, 1005, 1005], "ζ = 1": [-203, -203, -203, -195, -195, -195, 91, 91, 91, 93, 93, 93, 135, 135, 135, 196, 213, 213, 287, 287, 322, 322, 322, 336, 347, 347, 347, 351, 351, 351, 422, 441, 441, 456, 456, 456, 527, 527, 527, 528, 528, 535, 535, 535, 979, 979, 979, 1064]}}, "density_of_states": {"bin_width_cm-1": 100, "percent_of_modes": [4, 17, 17, 17, 13, 14, 2, 0, 0, 4, 4], "percent_imaginary": 7.2}, "mean_frequency_cm-1": null, "zero_point_energy_meV_per_atom": null, "vibrational_entropy_J_per_K_mol_atoms": null, "isochoric_heat_capacity_J_per_K_mol_atoms": null}, "structure": {"cell": {"a": 7.476}, "sites": [["W", "8c", 0.25, 0.25, 0.25], ["O", "24g", 0, 0.2159, 0.2802]], "relaxed_in": "r²SCAN", "starting_structure": "a calculated one from the Materials Project"}, "ground_state": {"method": "r²SCAN", "program": "our DFT code", "energy_above_hull_meV_per_atom": 41, "magnetic_order": "none"}, "notes_on_the_results": {"notes": ["There are imaginary modes at 3 of the 3 wavevectors that were calculated. The lowest calculated mode is 284i cm⁻¹ at Γ. It has 76% of its kinetic energy on O and 24% on W. O moves furthest. So the crystal would distort at 0 K.", "The optical frequencies at Γ are without the shift of the longitudinal modes, which takes none above the highest.", "The sums over the modes don't count as values, since they need every mode to be real. With every imaginary mode, which is 7.2% of all, taken as a real one of the same size, the sums over the zone give a mean frequency of 371 cm⁻¹, a zero-point energy of 69.1 meV per atom, and at 298 K an entropy of 19.5 and a heat capacity of 18.9 J/(K·mol of atoms). The lowest gap in the spectrum runs from 614 to 914 cm⁻¹.", "The remaining notes are on the crystal's structure and ground state.", "The crystal lies 41 meV per atom above another structure of this formula, a measured one (COD 2106293) in space group P-1."]}, "run_times": {"this_property": ["Our DFT code, r²SCAN single point (16 atoms, 6×6×6 k-mesh): 17 s on 4 vCPUs (AMD EPYC).", "Our DFT code, r²SCAN single point, 23 runs: from 15 s (16 atoms, 6×6×6 k-mesh) to 44 s (32 atoms, 108 k-points) on 16 vCPUs (AMD EPYC), summing to 13 min.", "Our DFT code, r²SCAN DFPT permittivity and Born charges with their ground state (16 atoms, 5×5×5 k-mesh, further k-points of its own for the field's response): 32 s on 16 vCPUs (AMD EPYC).", "phonopy, phonon spectrum and thermal properties from given force constants (16 atoms): 4 s on 4 vCPUs (Intel Xeon).", "phonopy, phonon density of states from given force constants (16 atoms): 2 s on 4 vCPUs (Intel Xeon).", "phonopy, phonon dispersion from given force constants (16 atoms): 1 s on 4 vCPUs (Intel Xeon).", "Together these used 3.6 vCPU-hours."]}}